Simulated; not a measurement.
{"formula": "Bi2SbAs", "space_group": "R3m", "property": "optical response and colour of a metal", "method": {"name": "r²SCAN+rVV10", "program": "dft", "known_error": "In our tests on 21 metals, its reflectance near 633 nm missed the measured one by 4 percentage points in the median, but by 19 to 28 in copper, TiN and AuAl₂, and in an earlier test by 38 in VN."}, "notes": ["The spectrum is that of independent particles, without local fields or spin–orbit coupling. The free electrons' damping isn't calculated, but taken as 0.1 eV. The transitions between bands are smeared by 0.1 eV, and their lifetimes, which would smooth peaks and dips, are left out.", "A reflectance is a flat surface's at normal incidence, and the colour is that of its mirror reflection in daylight. They and ε are means over polarisations. The film is free-standing and has that mean ε, and the sunlight is AM1.5G. The sphere is far smaller than the wavelength, and a value for a range is a mean over photon energy.", "Local fields would change ε most for light polarised perpendicular to its layers.", "The lowest plasmon is taken as the first energy at which ε₁ rises through zero with an ε₂ under 2, or under 5 if that zero is sharp. The strongest peak of energy loss can lie far higher. Over 8 eV ε₁ often grazes zero, so the plasmon can be many eV wide, and another zero could have counted. Its energy hasn't been tested against measurement."], "values": {"unscreened_plasma_energy_of_free_electrons_eV": 2.16, "least_unscreened_plasma_energy_over_polarisations_eV": 2.0, "polarisation_of_plasmon_and_onset": "across c", "lowest_plasmon_eV": 15.11, "interband_onset_eV": 0.46, "reflectance_percent": {"450 nm": 63, "550 nm": 59, "633 nm": 54, "650 nm": 53}, "permittivity_at_633_nm": {"ε1": 24, "ε2": 27}, "interband_ε2": {"0.5 eV": 3.0, "0.75 eV": 19, "1 eV": 18, "1.25 eV": 18, "1.5 eV": 18, "2 eV": 28, "3 eV": 27, "5 eV": 4.9}, "colour_CIELAB": {"L*": 81, "a*": -2, "b*": -4, "C*": 4}, "sunlight_absorbed_by_an_opaque_piece_percent": 46, "daylight_through_a_10_nm_film_percent": 11, "width_of_hyperbolic_range_eV": 0.0, "absorption_of_a_small_sphere_in_water_um2_per_um3": {"400 to 700 nm": 6.8, "700 to 1350 nm": 2.7}, "mean_interband_ε2_from_800_to_2500_nm": 17}, "structure": {"cell": {"a": 4.195, "c": 25.155}, "sites": [["Bi", "3a", 0, 0, 0], ["Bi", "3a", 0, 0, 0.1831], ["Sb", "3a", 0, 0, 0.3999], ["As", "3a", 0, 0, 0.5743]], "relaxed_in": "r²SCAN+rVV10", "starting_structure": "a calculated one from the Alexandria database"}, "ground_state": {"method": "r²SCAN+rVV10", "program": "dft", "energy_above_hull_meV_per_atom": 59, "magnetic_order": "none"}, "notes_on_the_results": {"notes": ["The free electrons' plasma energy is 2.16 eV (2.2 across c and 2.0 along c). The plasmon is given for light polarised across c, where the crystal conducts best. That polarisation's ε₁ first rises through zero at 0.37 eV, but with an ε₂ of 9.4 that is too damped to count as a plasmon. The lowest zero that is sharp, or has little loss, is the plasmon at 15.11 eV.", "Up to 8 eV, the mean ε₂ of the transitions between bands has local peaks of 38 at 2.4 eV and 4.2 at 6.6 eV. For light polarised across c, the ε₂ of the transitions between bands first reaches 1 at 0.46 eV. A clear window, in which it stays under 1 just above the plasmon, is looked for only where the plasmon lies under 5 eV.", "At 633 nm, depending on the polarisation, it reflects 56% across c and 50% along c, a contrast of 6 points.", "The absorption of a small sphere of it in water has no strong, clear peak between 0.5 and 5 eV, but rises to 90 μm² per μm³ by 5 eV. The sphere's plasmon needs ε₁ near −3.5 and a small ε₂.", "From 2.56 eV to 2.69 eV, ε₁ is negative for one polarisation and positive for another, and that is the widest of several such stretches. But to count as hyperbolic it has to be larger in size than ε₂ in both, and no such range is 0.05 eV wide. Within that stretch it comes nearest at 2.60 eV, where ε is 4.1 + 36i across c and −0.55 + 32i along c."]}, "run_times": {"this_property": ["r²SCAN+rVV10 single point with independent-particle optics (4 atoms, 512 k-points, 66 bands, k·p interpolation between the k-points): 50 s on 4 vCPUs (AMD EPYC)."]}}